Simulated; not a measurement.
{"material": "Zn0.67Mg0.33O with uncompensated vacancies on 4.17% of the O sites, stress-free", "series": ["Zn0.67Mg0.33O with n uncompensated anion vacancies, in a cell of 48 formula units, stress-free: the number n changes"], "method": "Plane-wave PAW DFT in our DFT code, with static nuclei, in a neutral periodic cell of 48 formula units, Zn32Mg16O46. Structures were searched with the learned potential PET-MAD, which also proposed the steps, and relaxed on r²SCAN+rVV10's forces at the k-point (¼, ¼, ¼). Values in r²SCAN, PBEsol and LDA are each relaxed again in that functional, on its own lattice, and HSE06's are single points on the r²SCAN+rVV10 structures. Energies, gaps and charges are taken on four k-points that include Γ, after a search for lower electronic states, which also tries spin in the main method, and in the others if the gap is narrow. A gap is between the last filled and the first empty level there, a defect's included. The smooth cutoff is centred at 570 eV, or 510 eV in HSE06. The cell's size and c/a are free, and it keeps its hexagonal or cubic shape. The cations are in one fixed quasi-random arrangement. Coordinations are Hoppe's effective ones, with their weighted bond lengths. Uncompensated vacancies were put in one at a time, and r²SCAN+rVV10 tried each on every distinct site of each stress-free phase. The layered structure is the wurtzite's own cell, relaxed with each column's mean buckling held at zero, so it needn't be a minimum. Rock salt and zinc blende have a quasi-random arrangement of their own. Two cells' levels are lined up by the mean electrostatic potential at their O atoms. There is no vibrational, surface or interface energy.", "known_errors": ["The checks against measurements give mean differences, for r²SCAN+rVV10 unless another method is named. Our marks were set beforehand. A value's is in brackets, and changes between compositions or stresses have to be within 50% of their size, with 80% going the right way.", "The lattice constant a, against AlScN and GaScN films: 0.8% off on 13 values (mark 1%); the changes are 31% off; 9 of 9 go the right way. This met our marks.", "The ratio c/a, against AlScN, AlBN, GaScN and ZnMgO films: 0.9% off on 20 values (mark 1.5%); the changes are 33% off; 12 of 12 go the right way. This met our marks.", "The HSE06 gap, against AlScN, AlBN, AlYN and ZnMgO films: 12% off on 13 values (mark 10%); the changes are 39% off; 7 of 8 go the right way. This missed our marks.", "The dopant's share past which rock salt is lower than wurtzite, against where it first appears in films: 33% off on 4 values (mark 25%). This missed our marks. It's 49% against 35 to 40% in AlScN, 37% against 58% in ZnMgO, and 19% against 30% in AlCrN.", "Other dopants weren't checked, nor the effects of vacancies or strain.", "VASP's r²SCAN+rVV10 differs by 1% on 7 energies (of 339 meV per formula unit on average).", "In undoped crystals, on 33 energies (of 350 meV per formula unit on average), the differences from the RPA are 3% for r²SCAN+rVV10, 5% for r²SCAN, 9% for PBEsol, 6% for LDA and 4% for HSE06.", "A doped cell's stress-free phases are searched twice, the second time harder. So a lower form may remain.", "Another quasi-random arrangement of the dopants changed 36 energies between phases by 5% on average, and 27 meV per formula unit at most."], "energy_over_the_wurtzite_phase_meV_per_formula_unit": {"layered hexagonal (held flat)": {"r²SCAN+rVV10": 55.3, "r²SCAN": 64.9, "PBEsol": 64.6, "LDA": 61.2, "HSE06": 75.5, "methods_agree_on_the_sign": "yes"}, "rock salt": {"r²SCAN+rVV10": 45.8, "r²SCAN": 90.8, "PBEsol": 92.2, "LDA": 74.7, "HSE06": 133.7, "methods_agree_on_the_sign": "yes"}, "zinc blende": {"r²SCAN+rVV10": 29.3, "r²SCAN": 29.4, "PBEsol": 25.2, "LDA": 24.9, "HSE06": 33.1, "methods_agree_on_the_sign": "yes"}}, "lowest_of_these": {"r²SCAN+rVV10": "wurtzite", "r²SCAN": "wurtzite", "PBEsol": "wurtzite", "LDA": "wurtzite", "HSE06": "wurtzite"}, "changes": {"from": "ZnO with Mg on 33.3% of the cation sites, stress-free", "the layered hexagonal (held flat) phase's energy over the wurtzite phase's, in meV per formula unit": {"r²SCAN+rVV10": 13.1, "r²SCAN": 11.2, "PBEsol": 9.3, "LDA": 11.3, "HSE06": 8.1, "methods_agree_on_the_sign": "yes"}, "the rock salt phase's energy over the wurtzite phase's, in meV per formula unit": {"r²SCAN+rVV10": 30.3, "r²SCAN": 25.8, "PBEsol": 19.3, "LDA": 23.9, "HSE06": 17.1, "methods_agree_on_the_sign": "yes"}, "the zinc blende phase's energy over the wurtzite phase's, in meV per formula unit": {"r²SCAN+rVV10": 0.9, "r²SCAN": 0.6, "PBEsol": 0.6, "LDA": 1.1, "HSE06": -0.5, "methods_agree_on_the_sign": "too close to tell"}, "the wurtzite phase's gap, in eV": {"r²SCAN+rVV10": 0.39, "r²SCAN": 0.33, "PBEsol": 0.48, "LDA": 0.53, "HSE06": -0.13, "methods_agree_on_the_sign": "no"}, "the wurtzite phase's last filled and first empty levels, in eV": {"HSE06": [0.78, 0.65]}}, "phases": {"wurtzite": {"search": "The last vacancy had 47 distinct sites, and r²SCAN+rVV10 refined 6.", "r²SCAN+rVV10": {"a_A": 3.221, "c_A": 5.107, "c_over_a": 1.586, "mean_u": 0.3868, "least_and_most_buckling_of_a_column_A": [0.57, 0.59], "volume_per_cation_site_A3": 22.94, "by_element": {"Zn": {"coordination": 3.7, "bond_A": 1.974, "bader_charge_e": 1.19}, "Mg": {"coordination": 4.0, "bond_A": 1.958, "bader_charge_e": 1.73}, "O": {"coordination": 4.0, "bond_A": 1.968, "bader_charge_e": -1.43}}}, "r²SCAN": {"a_A": 3.229, "c_A": 5.127}, "PBEsol": {"a_A": 3.226, "c_A": 5.128}, "LDA": {"a_A": 3.186, "c_A": 5.063}, "gap_eV": {"r²SCAN+rVV10": 2.42, "r²SCAN": 2.4, "PBEsol": 1.96, "LDA": 2.12, "HSE06": 3.21}, "lowest_sites_found": [{"what": "anion vacancy", "bonded_sites": ["Zn", "Zn", "Zn", "Zn"], "nearest_vacancy_A": 5.1}, {"what": "anion vacancy", "bonded_sites": ["Zn", "Zn", "Zn", "Zn"], "nearest_vacancy_A": 5.1}]}, "layered hexagonal (held flat)": {"r²SCAN+rVV10": {"a_A": 3.416, "c_A": 4.341, "c_over_a": 1.271, "mean_u": 0.5, "least_and_most_buckling_of_a_column_A": [0.0, 0.0], "volume_per_cation_site_A3": 21.94, "by_element": {"Zn": {"coordination": 4.3, "bond_A": 2.037, "bader_charge_e": 1.22}, "Mg": {"coordination": 4.8, "bond_A": 2.027, "bader_charge_e": 1.74}, "O": {"coordination": 4.6, "bond_A": 2.032, "bader_charge_e": -1.45}}}, "r²SCAN": {"a_A": 3.424, "c_A": 4.358}, "PBEsol": {"a_A": 3.421, "c_A": 4.368}, "LDA": {"a_A": 3.381, "c_A": 4.306}, "gap_eV": {"r²SCAN+rVV10": 1.65, "r²SCAN": 1.66, "PBEsol": 1.23, "LDA": 1.33, "HSE06": 2.46}, "last_filled_and_first_empty_levels'_shifts_from_the_wurtzite_phase_eV": {"HSE06": [0.9, 0.14]}}, "rock salt": {"search": "The last vacancy had 45 distinct sites, and r²SCAN+rVV10 refined 6.", "r²SCAN+rVV10": {"a_A": 4.228, "volume_per_cation_site_A3": 18.89, "by_element": {"Zn": {"coordination": 5.6, "bond_A": 2.127, "bader_charge_e": 1.24}, "Mg": {"coordination": 6.0, "bond_A": 2.1, "bader_charge_e": 1.75}, "O": {"coordination": 6.0, "bond_A": 2.116, "bader_charge_e": -1.47}}}, "r²SCAN": {"a_A": 4.24}, "PBEsol": {"a_A": 4.242}, "LDA": {"a_A": 4.189}, "gap_eV": {"r²SCAN+rVV10": 1.33, "r²SCAN": 1.31, "PBEsol": 0.88, "LDA": 1.08, "HSE06": 1.89}, "last_filled_and_first_empty_levels'_shifts_from_the_wurtzite_phase_eV": {"HSE06": [1.7, 0.38]}, "lowest_sites_found": [{"what": "anion vacancy", "bonded_sites": ["Zn", "Zn", "Zn", "Zn", "Zn", "Zn"], "nearest_vacancy_A": 3.0}, {"what": "anion vacancy", "bonded_sites": ["Zn", "Zn", "Zn", "Zn", "Zn", "Zn"], "nearest_vacancy_A": 3.0}]}, "zinc blende": {"search": "The last vacancy had 47 distinct sites, and r²SCAN+rVV10 refined 6.", "r²SCAN+rVV10": {"a_A": 4.513, "volume_per_cation_site_A3": 22.98, "by_element": {"Zn": {"coordination": 3.7, "bond_A": 1.972, "bader_charge_e": 1.18}, "Mg": {"coordination": 4.0, "bond_A": 1.957, "bader_charge_e": 1.73}, "O": {"coordination": 4.0, "bond_A": 1.966, "bader_charge_e": -1.43}}}, "r²SCAN": {"a_A": 4.526}, "PBEsol": {"a_A": 4.525}, "LDA": {"a_A": 4.468}, "gap_eV": {"r²SCAN+rVV10": 1.96, "r²SCAN": 1.94, "PBEsol": 1.51, "LDA": 1.68, "HSE06": 2.67}, "last_filled_and_first_empty_levels'_shifts_from_the_wurtzite_phase_eV": {"HSE06": [0.19, -0.35]}, "lowest_sites_found": [{"what": "anion vacancy", "bonded_sites": ["Zn", "Zn", "Zn", "Zn"], "nearest_vacancy_A": 3.2}, {"what": "anion vacancy", "bonded_sites": ["Zn", "Zn", "Zn", "Zn"], "nearest_vacancy_A": 3.2}]}}, "r²SCAN+rVV10_structure_of_the_wurtzite_phase": {"cell_A": [[9.662, 0.0, 0.0], [0.0, 11.157, 0.0], [0.0, 0.0, 10.214]], "fractional_positions": {"Zn": "0.0004 0.0001 0.0286; 0.1661 0.2454 0.9984; 0.0001 0.1404 0.2447; 0.0000 0.9999 0.5298; 0.1620 0.2486 0.4983; 0.0000 0.1435 0.7452; 0.1674 0.4121 0.7503; 0.9985 0.6666 0.2484; 0.1442 0.9285 0.2476; 0.9991 0.4985 0.5004; 0.0004 0.6685 0.7499; 0.1465 0.9277 0.7473; 0.3328 0.1662 0.2515; 0.5011 0.4187 0.2511; 0.5013 0.2510 0.5007; 0.3342 0.5014 0.0020; 0.4991 0.7508 0.9994; 0.5015 0.9176 0.2489; 0.4994 0.7489 0.4995; 0.4995 0.9163 0.7493; 0.8354 0.2456 0.9984; 0.6676 0.1646 0.2492; 0.6692 0.9975 0.5002; 0.8362 0.2465 0.4982; 0.6670 0.1669 0.7495; 0.8350 0.4119 0.7504; 0.6661 0.5004 0.9998; 0.8541 0.9273 0.2462; 0.6709 0.5010 0.4999; 0.8332 0.7530 0.5001; 0.6704 0.6702 0.7498; 0.8570 0.9306 0.7466", "Mg": "0.1638 0.4120 0.2472; 0.0002 0.5001 0.9973; 0.1634 0.7542 0.9995; 0.1622 0.7540 0.4985; 0.3302 0.0003 0.9996; 0.4994 0.2523 0.9991; 0.3305 0.9990 0.4978; 0.3318 0.1651 0.7484; 0.5005 0.4199 0.7477; 0.3305 0.6713 0.2498; 0.3304 0.5006 0.4986; 0.3295 0.6688 0.7500; 0.6703 0.9996 0.9962; 0.8350 0.4119 0.2471; 0.8365 0.7544 0.9963; 0.6701 0.6706 0.2474", "O": "0.1602 0.2430 0.1928; 0.9998 0.1572 0.4389; 0.1658 0.4149 0.4393; 0.1607 0.2439 0.6925; 0.0005 0.1582 0.9390; 0.1671 0.4144 0.9445; 0.9995 0.4991 0.1893; 0.1638 0.7579 0.1927; 0.9986 0.6659 0.4423; 0.1591 0.9211 0.4413; 0.0008 0.5001 0.6941; 0.1648 0.7576 0.6918; 0.0004 0.6667 0.9428; 0.1601 0.9211 0.9413; 0.3275 0.9977 0.1934; 0.5000 0.2505 0.1914; 0.3334 0.1667 0.4448; 0.5001 0.4190 0.4450; 0.3276 0.9978 0.6913; 0.4988 0.2513 0.6947; 0.3354 0.1659 0.9401; 0.4995 0.4183 0.9397; 0.3303 0.5016 0.1961; 0.4999 0.7496 0.1927; 0.3285 0.6684 0.4424; 0.4996 0.9173 0.4427; 0.3315 0.5015 0.6908; 0.4992 0.7485 0.6928; 0.3294 0.6691 0.9426; 0.4995 0.9190 0.9432; 0.6731 0.9972 0.1897; 0.8402 0.2429 0.1928; 0.6663 0.1653 0.4422; 0.8342 0.4133 0.4393; 0.6729 0.9976 0.6947; 0.8395 0.2440 0.6921; 0.6649 0.1668 0.9428; 0.8339 0.4142 0.9440; 0.6699 0.5012 0.1935; 0.8356 0.7579 0.1894; 0.6683 0.6682 0.4397; 0.8411 0.9207 0.4402; 0.6704 0.5013 0.6931; 0.8362 0.7593 0.6942; 0.6692 0.6691 0.9440; 0.8416 0.9216 0.9401"}}, "run_times": ["one phase's search with PET-MAD, and its r²SCAN+rVV10 relaxations in our DFT code, 3 runs (96 atoms): 103 to 125 s each on 4 vCPUs (AMD EPYC).", "one phase's search with PET-MAD, and its r²SCAN+rVV10 relaxations in our DFT code, 3 runs (96 atoms): 111 to 168 s each on 8 vCPUs (AMD EPYC).", "r²SCAN+rVV10 single points in our DFT code with a vacancy on each distinct site, and relaxations with steps from PET-MAD, 6 runs (94 to 95 atoms): 926 to 2,655 s each on 8 vCPUs (AMD EPYC, Intel Xeon).", "one route's r²SCAN+rVV10 relaxations and elastic bands in our DFT code, with starts and steps from PET-MAD (94 atoms): 1,623 s on 8 vCPUs (AMD EPYC 9755).", "r²SCAN+rVV10 single points in our DFT code, with a search for lower electronic states and Bader charges (94 atoms): 489 s on 8 vCPUs (AMD EPYC 9755).", "the phases, bands and saddle relaxed again in r²SCAN, in our DFT code, with steps from PET-MAD (94 atoms): 683 s on 8 vCPUs (AMD EPYC 9755).", "r²SCAN single points in our DFT code, with a search for lower electronic states (94 atoms): 132 s on 8 vCPUs (AMD EPYC 9755).", "the phases, bands and saddle relaxed again in PBEsol, in our DFT code, with steps from PET-MAD (94 atoms): 496 s on 8 vCPUs (AMD EPYC 9755).", "PBEsol single points in our DFT code, with a search for lower electronic states (94 atoms): 109 s on 8 vCPUs (Intel Xeon 6975P-C).", "the phases, bands and saddle relaxed again in LDA, in our DFT code, with steps from PET-MAD (94 atoms): 521 s on 8 vCPUs (AMD EPYC 9755).", "LDA single points in our DFT code, with a search for lower electronic states (94 atoms): 76 s on 8 vCPUs (AMD EPYC 9755).", "HSE06 single points in our DFT code, with a search for lower electronic states (94 atoms): 52 s on one H100."]}